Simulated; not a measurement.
{"formula": "BiTaO4", "space_group": "Pnna", "property": "relaxed structure and ground state", "method": {"name": "revPBE", "program": "dft", "in_general": "The crystal is relaxed with density functional theory in a plane-wave PAW code, using revPBE, a GGA functional, with spin. DFT starts from a learned potential's guess (PET-MAD or PET-OMat) where that lies near the starting structure, and from the starting structure too where the guess goes far. A few collinear magnetic orders are tried wherever a moment survives, and the relaxation keeps the starting symmetry unless such an order lowers it. All this is at 0 K, for perfectly ordered crystals, without zero-point energy, spin–orbit coupling, a Hubbard U or long-range dispersion forces.", "caveats": ["Spin–orbit coupling, which is left out, may narrow this gap. In our tests on 266 insulators with bismuth, pooled over methods from PBE and r²SCAN to hybrids and G₀W₀, it took 0.45 eV off the gap in the median, and up to 1.7."]}, "values": {"volume_Å3_per_atom": 14.72, "density_g_per_cm3": 8.53, "formation_energy_eV_per_atom": -2.074, "band_gap_eV": 3.08, "least_direct_gap_eV": 3.1, "magnetic_order": "none"}, "structure": {"cell": {"a": 5.789, "b": 12, "c": 5.085}, "sites": [["Bi", "4c", 0.25, 0, 0.2119], ["Ta", "4d", 0.6349, 0.25, 0.25], ["O", "8e", 0.0831, 0.0977, 0.907], ["O", "8e", 0.1508, 0.6985, 0.005]], "relaxed_in": "revPBE", "starting_structure": "a measured one from the Crystallography Open Database", "before_relaxation": {"space_group": "Pnna", "cell": {"a": 5.638, "b": 11.773, "c": 4.961}, "sites": [["Bi", "4c", 0.25, 0, 0.2208], ["Ta", "4d", 0.6371, 0.25, 0.25], ["O", "8e", 0.081, 0.093, 0.906], ["O", "8e", 0.136, 0.697, 0.037]]}}, "measured": ["Measured at an unlisted temperature: a = 5.638 Å, b = 11.773 Å and c = 4.961 Å (Lee et al., Journal of Solid State Chemistry 174, 310, 2003; COD 1532721). The relaxed volume is 7.3% larger. In the measured cell, the relaxed fractional coordinates put every atom within 0.18 Å of its measured place."], "notes_on_the_results": {"notes": ["Relaxed BiTaO₄: space group Pnna, 24 atoms in the primitive cell, 14.72 Å³ per atom, 8.53 g/cm³", "Neighbours: Bi has 6 O (2 at 2.17, 2 at 2.34 and 2 at 2.84 Å). Ta has 6 O (2 at 1.90, 2 at 2.02 and 2 at 2.16 Å) [TaO₆ octahedron, uneven bonds, angles 80 to 98°]. O1 has 1 Ta at 2.02 Å and 2 Bi at 2.17 and 2.34 Å. O2 has 2 Ta at 1.90 and 2.16 Å (143° apart) and 1 Bi at 2.84 Å. The shortest Bi–Bi distance is 3.61 Å, Bi–Ta 3.74 Å and Ta–Ta 3.85 Å.", "DFT ends in this structure both from the starting structure and from a learned potential's guess.", "Formation energy: −2.074 eV per atom, from rhombohedral Bi (space group R-3m), bcc Ta (space group Im-3m) and O₂ molecules.", "Magnetism: no moments survive from a start with parallel spins.", "Band gap (revPBE): 3.08 eV, indirect, from Γ to a point near k = (0.17, 0, 0). At their nearest, the two edges' k-points lie 0.18 Å⁻¹ apart. The least direct gap is 3.10 eV, at Γ. Spin–orbit coupling, which is left out, may narrow this gap. In our tests on 266 insulators with bismuth, pooled over methods from PBE and r²SCAN to hybrids and G₀W₀, it took 0.45 eV off the gap in the median, and up to 1.7. Here k is in the reciprocal axes of the conventional cell."]}, "run_times": {"this_calculation": ["revPBE single point, 3 runs (24 atoms): from 15 s (120 k-points) to 50 s (24 k-points, spin-polarised) on 4 vCPUs (Intel Xeon), summing to 1.9 min.", "revPBE relaxation, 2 runs (24 atoms): 69 s (16 k-points, 9 steps) and 82 s (24 k-points, 8 steps) on 4 vCPUs (Intel Xeon).", "revPBE single point with band energies (24 atoms, 24 k-points, bands at 57 k-points): 17 s on 16 vCPUs (Intel Xeon).", "revPBE single point with band energies (24 atoms, 24 k-points, bands at 12 k-points): 13 s on 4 vCPUs (Intel Xeon).", "Together these used 23 vCPU-minutes."]}}